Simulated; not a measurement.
{"material": "amorphous Al₃₂Ge₇Te₆₁ oxide", "nominal_atomic_percent": {"Al": 11.27, "Ge": 2.46, "O": 64.79, "Te": 21.48}, "how_its_cells_were_made": "The learned potential PET-MAD-S 1.6 cooled 6 melts of about 100 atoms (starting temperature 3100 to 3400 K) at 69 to 75 K/ps, with its pressure corrected to DFT's, to 45% of their starting temperature, and then to 300 K in a few ps. VASP, in r²SCAN+rVV10 without spin, then relaxed each glass's atoms and volume at 0 K. Springs kept the hot anions from pairing. So fast a quench leaves more disorder than a real glass has, and the composition may really crystallise or unmix.", "cell": "Number 6 of 6. One cell's values scatter about the glass's.", "atoms_in_the_cell": {"Al": 12, "Ge": 2, "O": 66, "Te": 22}, "structure": {"method": "A learned potential's quench, last relaxed in r²SCAN+rVV10 by our DFT code.", "cubic_cell_side_angstrom": 11.411, "positions_angstrom": {"Al": [[7.39, 10.74, 2.88], [7.43, 6.32, 6.33], [2.09, 5.95, 0.11], [1.74, 5.11, 8.87], [2.55, 2.81, 10.52], [8.36, 9.53, 6.89], [2.05, 9.57, 8.8], [7.79, 3.27, 11.19], [8.34, 5.29, 3.48], [10.86, 11.03, 2.73], [10.86, 6.05, 1.72], [2.82, 0.57, 6.57]], "Ge": [[0.51, 2.2, 7.87], [4.72, 5.01, 7.31]], "O": [[7.08, 10.63, 7.37], [0.44, 3.33, 2.03], [3.12, 8.14, 7.64], [3.34, 9.08, 10.01], [2.18, 10.77, 7.61], [10.15, 7.11, 7.1], [1.7, 3.18, 8.7], [6.62, 6.3, 4.58], [4.9, 7.7, 2.96], [9.35, 3.38, 5.49], [11.28, 5.37, 9.02], [0.73, 10.5, 1.56], [1.9, 4.46, 10.67], [7.56, 8.1, 6.28], [3.58, 5.23, 8.61], [4.16, 2.38, 9.91], [1.52, 5.7, 4.37], [9.55, 9.48, 8.22], [8.41, 5.09, 7.28], [4.73, 11.28, 8.91], [5.8, 6.32, 7.08], [2.9, 0.49, 4.71], [6.41, 9.42, 9.87], [10.32, 5.67, 0.08], [9.7, 0.84, 6.71], [5.77, 2.02, 1.82], [6.26, 7.21, 11.4], [3.89, 4.62, 5.72], [1.04, 10.16, 10.2], [7.09, 1.69, 10.84], [1.6, 5.8, 7.09], [7.14, 1.89, 5.73], [10.52, 3.23, 7.73], [5.71, 11.24, 3.74], [0.73, 8.49, 8.07], [7.24, 8.99, 3.48], [10.97, 0.68, 4.19], [10.36, 7.71, 2.09], [2.0, 6.77, 9.85], [9.98, 4.95, 2.82], [7.73, 6.23, 2.07], [10.56, 1.04, 1.7], [3.72, 6.64, 0.23], [9.25, 10.09, 5.46], [6.89, 10.83, 1.18], [3.08, 2.97, 0.95], [1.5, 1.42, 11.08], [11.29, 9.6, 3.94], [2.15, 8.39, 3.0], [2.77, 3.39, 3.63], [1.18, 1.51, 6.42], [11.26, 0.93, 8.9], [7.45, 3.77, 3.37], [4.52, 10.81, 6.25], [8.74, 3.97, 9.87], [5.74, 3.69, 7.77], [8.93, 5.99, 5.03], [8.28, 7.36, 9.38], [9.15, 3.11, 0.91], [3.4, 7.32, 5.11], [9.22, 10.18, 2.63], [3.43, 10.7, 2.11], [3.79, 1.92, 7.15], [6.57, 4.46, 0.13], [7.88, 1.04, 3.28], [1.2, 6.22, 1.53]], "Te": [[8.57, 2.37, 6.91], [9.99, 2.69, 2.52], [2.1, 4.16, 5.3], [5.43, 9.9, 7.89], [0.07, 0.26, 10.66], [10.54, 4.2, 10.35], [10.36, 7.86, 8.81], [5.2, 1.91, 8.39], [10.91, 11.08, 5.76], [5.98, 8.07, 4.58], [5.78, 0.77, 0.44], [4.08, 10.5, 4.32], [3.09, 6.74, 3.31], [9.69, 8.56, 3.64], [2.02, 2.23, 2.25], [3.9, 7.29, 9.76], [2.27, 9.46, 1.35], [6.08, 5.8, 1.3], [1.75, 7.6, 6.48], [10.07, 5.09, 6.36], [6.48, 2.19, 3.85], [7.65, 8.42, 10.78]]}}, "density": {"method": "The volume that VASP's r²SCAN+rVV10 gave after the learned potential's quench.", "known_error": "It was 4% from the measured density (root mean square) in 45 oxide glasses and dense films.", "g_per_cm3": 4.84}, "thermal_conductivity": {"method": "Calculated by the harmonic theory of Allen and Feldman, in r²SCAN+rVV10 without spin, by our plane-wave PAW DFT code. That relaxed the cell's atoms again at its volume, to 0.003 eV/Å, and found its force constants by perturbation theory, at 500 eV and Γ. They were interpolated to 4×4×4 wavevectors, with the long-ranged forces of the Born charges. A mode's diffusivity sums its couplings to the others by the heat flux, and we gave that sum's delta function a Gaussian's standard deviation of 1.1 meV, which is four spacings of the lower half of the modes. The modes have Bose–Einstein statistics, and the structure is frozen at every temperature. Anharmonicity, the long free paths of sound waves, any electrons' heat and a film's interfaces are left out.", "known_error": "It usually reads low, and it failed its check on films. For about 55 bulk oxide glasses at room temperature, it gave a median 0.8 of the measured value, and 0.65 to 1.1 for eight in ten. About a quarter of those were measured as diffusivities, which we multiplied by our own heat capacities. For 19 oxide and nitride films the median was 0.8 too, but that range was 0.5 to 1.6, and it predicted the changes between one laboratory's films no better than assuming none. In–Zn and In–Ga–Zn oxides read 0.45 to 0.75, and no oxide of Hf or Zr could be checked. Other temperatures are nearly unchecked, and the cold values can be much lower still, as Si₃N₄'s was at 100 K.", "at_300_k_w_per_m_k": 0.542, "along_x_y_and_z_at_300_k_w_per_m_k": [0.535, 0.576, 0.515], "by_temperature_w_per_m_k": {"100 K": 0.301, "150 K": 0.395, "200 K": 0.46, "250 K": 0.508, "300 K": 0.542, "400 K": 0.587, "500 K": 0.612, "600 K": 0.628}}, "dielectric_response": {"method": "Perturbation theory in r²SCAN+rVV10 by our DFT code, on a shifted 2×2×2 mesh, with the ions' part from the harmonic modes at Γ. One soft mode can dominate that part in a cell.", "known_error": "These weren't themselves checked against measurements. In 356 oxide cells both constants were a median 2% above those of a method in VASP, whose static constant erred by about 25% against measured oxides. That one was 1.6 to 1.8 times too high for five of nine films with much La or Zr, and only 0.4 to 0.6 of the four highest measured constants, those of Nb₂O₅, SrTa₂O₆, LaLuO₃ and a bismuth borate.", "electronic_dielectric_constant": 3.83, "static_dielectric_constant": 14.7, "mean_born_charges_e": {"Al": 3.02, "Ge": 3.56, "O": -2.0, "Te": 4.03}}, "run_times": ["r²SCAN+rVV10 relaxation, perturbation theory with a field and Allen–Feldman sums in our DFT code (102 atoms): 660 s on 16 vCPUs (AMD EPYC)."]}